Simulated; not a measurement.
{"formula": "ZnGa3Al2", "space_group": "P-1", "property": "plasma frequency and Fermi velocity", "method": {"name": "r²SCAN", "program": "The DFT code and BoltzTraP2 26.3.1", "known_error": "In our tests on 28 metals, its plasma frequencies missed the measured ones by 13% in the median and were mostly too high, most of all in the magnets Fe and FeSn, at 1.7 and 2.6 times the measured."}, "notes": ["BoltzTraP2 interpolated the bands from 8192 irreducible k-points. The sums over the Fermi surface are at 300 K, without spin–orbit coupling. The plasma frequency is Drude's, unscreened. All electrons are taken to have one mean free path λ, which isn't calculated. Correlations that make electrons heavier are left out.", "The remaining notes are on the crystal's structure and ground state.", "The crystal's structure is within 0.1 Å of space group C2/m."], "caution": "The crystal's structure or ground state is in some doubt; see the notes after the results.", "values": {"plasma_frequency_eV": 10.09, "rms_fermi_velocity_1e5_m_per_s": 14.0, "resistivity_times_mean_free_path_1e-16_ohm_m2": 7.11, "lowest_plasma_frequency_eV": 9.46, "highest_plasma_frequency_eV": 10.8, "resistivity_times_mean_free_path_along_best_axis_1e-16_ohm_m2": 6.33, "resistivity_times_mean_free_path_along_worst_axis_1e-16_ohm_m2": 7.83}, "structure": {"cell": {"a": 3.07, "b": 4.485, "c": 7.478, "alpha": 92.49, "beta": 101.46, "gamma": 90.3}, "sites": [["Zn", "1a", 0, 0, 0], ["Ga", "1e", 0.5, 0.5, 0], ["Ga", "2i", 0.1574, 0.3311, 0.3225], ["Al", "2i", 0.342, 0.1679, 0.675]], "relaxed_in": "r²SCAN", "starting_structure": "a calculated one from the Alexandria database"}, "ground_state": {"method": "r²SCAN", "program": "dft", "energy_above_hull_meV_per_atom": 113, "magnetic_order": "none"}, "notes_on_the_results": {"notes": ["The plasma frequency is 10.80 eV along a, 9.96 at 6° from the normal to the ab plane and 9.46 at 3° from the normal to the ac plane, with a root mean square of 10.09. On their own k-mesh, these sums have 0.33 states per eV and atom at the Fermi level.", "The resistivity times λ is 6.33 × 10⁻¹⁶ Ω m² along a, 7.32 at 18° from the normal to the ab plane and 7.83 at 15° from the normal to the ac plane, with a harmonic mean of 7.11.", "The remaining notes are on the crystal's structure and ground state.", "Started from a learned potential's guess instead, DFT relaxes the crystal into another form, with space group P2/m and 16.40 Å³ per atom, which is 10 meV per atom lower, and which the energy above the hull doesn't count."]}, "run_times": {"this_property": ["r²SCAN single point with band energies, 9 runs (6 atoms, 480 k-points): from 9 s (bands at 320 k-points) to 28 s (bands at 2,884 k-points) on 16 vCPUs (AMD EPYC), summing to 2.4 min.", "BoltzTraP2, band interpolation and Boltzmann transport, 3 runs (6 atoms, 6 bands): from 15 s (362 irreducible k-points) to 58 s (2,884 irreducible k-points) on 4 vCPUs (AMD EPYC), summing to 91 s.", "BoltzTraP2, band interpolation and Boltzmann transport (6 atoms, 6 bands, 8,192 irreducible k-points): 3.3 min on 32 vCPUs (AMD EPYC).", "Together these used 2.5 vCPU-hours."]}}